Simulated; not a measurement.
{"formula": "MnTe", "space_group": "Pnma", "property": "altermagnetism and spin splitting", "method": {"name": "r²SCAN+rVV10", "program": "dft", "known_error": "Its classing of a given order agreed with a second analysis for all 137 antiferromagnets in our tests, so it is as sure as the calculated order and structure."}, "notes": ["In the calculated order, spins are opposed in all of the Mn–Mn pairs at 3.19 Å and in none at 4.21 Å. The real crystal's pattern can be another.", "The values leave out spin–orbit coupling.", "The remaining notes are on the crystal's structure and ground state.", "Without a U, the gap in r²SCAN+rVV10 of a compound with moments on an open d shell can be several times too narrow.", "With spin–orbit coupling a gap in r²SCAN+rVV10 is usually too narrow, so it needn't be nearer the real one than the gap without.", "r²SCAN+rVV10 can choose the wrong magnetic order, or give one to a crystal that really has none."], "caution": "The crystal's structure or ground state is in some doubt; see the notes after the results.", "structure": {"cell": {"a": 7.043, "b": 4.513, "c": 7.493}, "sites": [["Mn", "4c", 0.1231, 0.25, 0.0955], ["Te", "4c", 0.2387, 0.25, 0.4426]], "relaxed_in": "r²SCAN+rVV10", "starting_structure": "a calculated one from the Materials Project"}, "values": {"is_altermagnet": false, "largest_spin_moment_within_a_sphere_μB": 4.28, "best_other_order_less_best_altermagnet_meV_per_magnetic_atom": -76}, "measured": ["Measured on MnTe (NiAs type, P63/mmc): ordered moment 5 μB (for Mn).", "Measured on MnTe (P63/mmc): ordered moment 4.62 μB (for Mn, at 2 K, by neutron diffraction, on a single crystal)."], "ground_state": {"method": "r²SCAN+rVV10", "program": "dft", "energy_above_hull_meV_per_atom": 45, "magnetic_order": "antiferromagnetic"}, "notes_on_the_results": {"notes": ["It isn't an altermagnet, since an inversion takes one spin's atoms to the other's, which makes the two spins' bands the same at every k-point. Of the orders that were searched, the best altermagnet lies 76 meV per Mn higher. That compares the best order of each sort on the structure and k-points of the search's rougher runs, and so leaves out what each gains by relaxing.", "The remaining notes are on the crystal's structure and ground state.", "The crystal's relaxation moved far from the starting structure.", "The crystal's relaxation began in space group P2_1/m with 8 atoms in the primitive cell, and ended within 0.03 Å of the higher symmetry of space group Pnma.", "The crystal lies 45 meV per atom above another structure of this formula, one from our own calculations in space group P4/nmm.", "Another structure of this formula, a measured one (COD 1537607) in space group P6_3/mmc, lies 33 meV per atom below the crystal."]}}